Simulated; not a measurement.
{"formula": "La2MoO6", "space_group": "I4_1/acd", "property": "point defect", "of": {"defect": "Mo vacancy"}, "method": {"name": "r²SCAN supercell at one k-point, searched from several starting structures in PBEsol, corrected for its size, and set against HSE06's band edges", "program": "VASP 6.6.1, with our DFT code for the band edges and the permittivity, and pydefect 0.10.1 for the correction", "known_error": "This sort of defect wasn't checked systematically, but donors' levels deeper than 0.1 eV were 0.4 eV from measured ones on average, and anion vacancies' 0.6 eV; formation energies were 0.5 eV off for Schottky and Frenkel pairs, nearly all in halides, and a like calculation of neutral oxygen vacancies was 0.8 eV off."}, "notes": ["Charges from +2 to −6 were calculated, in a supercell of 144 atoms whose images lie 11.6 Å apart. There, at one mean-value k-point, away from Γ, VASP relaxed 58 defect structures with PBEsol, and then, with r²SCAN, the best at each charge that the defect held. A relaxation stops, often at its first step in the second functional, once it is predicted to gain under 4 meV more in the first or 8 meV in the second, and that gain is counted. One that runs out of steps may have up to 50 meV left. The size correction (after Kumagai and Oba) uses a static permittivity of 13.6 to 15.5 by axis.", "Each charge's spin was chosen at a k-point that splits degenerate levels, and in PBEsol unless another came close there, so a higher one may be the true one. Only the nearest neighbours are listed, so longer bonds may be left out.", "The remaining notes are on the crystal's structure and ground state.", "In a wide-gap oxide of Ti, V, Nb, Ta, Mo or W, the gap in r²SCAN is typically 0 to 15% below the measured edge of absorption, by our tests."], "caution": "Some of these results are doubtful; see the notes after them.", "values": {"stable_charges": null, "transition_levels": null, "formation_energy_with_fermi_level_at_valence_band_top_eV": null, "formation_energy_with_fermi_level_in_mid_gap_eV": null}, "structure": {"origin_choice": 2, "cell": {"a": 5.8, "c": 32.116}, "sites": [["La", "16d", 0, 0.25, 0.0385], ["Mo", "8a", 0, 0.25, 0.375], ["O", "16e", 0.2439, 0, 0.25], ["O", "32g", 0.1667, 0.0816, 0.8398]], "relaxed_in": "r²SCAN", "starting_structure": "a calculated one from the Materials Project"}, "ground_state": {"method": "r²SCAN", "program": "our DFT code", "energy_above_hull_meV_per_atom": 0, "magnetic_order": "none"}, "notes_on_the_results": {"notes": ["The band edges are HSE06's, by our DFT code, 4.0 eV apart. Aligned by the mean electrostatic potential, HSE06's valence-band top lies 0.62 eV below r²SCAN's, and its conduction-band bottom 0.33 eV above r²SCAN's, whose gap is 3.05 eV with the supercell's settings. Unless it is said below, a deep level stays put while those edges move, so its depth changes by that edge's shift.", "The defect's levels aren't settled, since at a charge of +2, +1, 0 and −2 a run didn't finish or didn't settle.", "The study goes on without counting those runs of the defect, so none of the numbers below is settled. That leaves no calculated state at a charge of +1, though one there may be stable. It may lie far lower, so any formation energy below may be far too high, and any charge beyond those that were calculated is a guess. As the Fermi level rises through the gap, the defect's charge goes from +2 to 0, then −3, then −6. (+2/0) isn't settled: at a charge of +1, a state that holds its electron may be missing. Whatever that state's energy, the charges +2 and 0 cross 1.41 eV above the valence-band top and 2.59 eV below the conduction-band bottom. The charge of 0 may not be stable at all, since the state at a charge of +1 may lie lower. (0/−3) lies 2.32 eV above the valence-band top and 1.68 eV below the conduction-band bottom. It takes more than one electron at once (negative U), and there the charge −1 lies 0.28 eV higher and −2 lies 0.30 eV higher. (−3/−6) lies 2.85 eV above the valence-band top and 1.15 eV below the conduction-band bottom. It takes more than one electron at once (negative U), and there the charge −4 lies 0.52 eV higher and −5 lies 0.25 eV higher with its hole self-trapped (and its self-interaction taken out).", "At a charge of −6, its 4 nearest O (at first 1.78 Å away) move about 0.75 Å outwards. At a charge of −3, with one unpaired electron and 93% of the atoms' spin on two O, one O atom nearby moves 1.0 Å, and then has 1 O at 1.35 Å, while 3 other O atoms move 0.8 Å. At a charge of 0, with two unpaired electrons and 93% of the atoms' spin on four O, its 4 nearest O (at first 1.78 Å away) move by under 0.05 Å on average, and 4 atoms have between them formed 2 O–O bonds of 1.34 Å. At a charge of +2, with four unpaired electrons and 91% of the atoms' spin on four O, its 4 nearest O (at first 1.78 Å away) move about 0.25 Å inwards, and 4 atoms have between them formed 2 O–O bonds of 1.23 Å.", "Formation energy, not settled: 4.24 eV with the Fermi level in mid-gap (1.41 eV at the valence-band top and −4.25 eV at the conduction-band bottom), under the conditions of growth that favour the defect most, with a chemical potential, counted from the element at 0 K, of −6.90 eV for Mo, in equilibrium with O₂ gas at 1000 K and 1 bar and solid La₂O₃ from the Materials Project. Under the conditions that favour it least, it costs 6.40 eV more. Where the energy is below zero, the defect would form until it had moved the Fermi level.", "At a charge of −3 the defect can capture a hole from the valence-band top, which frees 2.02 eV. Its luminescence isn't settled, since the run at a charge of −2 with the atoms held didn't finish. This capture is at the level (−2/−3), 2.02 eV above the valence-band top and 1.98 eV below the conduction-band bottom. That isn't among the levels above, since the state at a charge of −2 misses being stable by 0.30 eV where it comes nearest. In that state, with two unpaired electrons and 86% of the atoms' spin on two O, one O atom nearby moves 1.0 Å, and then has 1 O at 1.23 Å, while 3 other O atoms move 0.6 to 0.8 Å.", "At a charge of +2, 0 and −2 at least one starting structure didn't settle, or rearranged the whole cell, and is left out. At a charge of −4 or above, the vacancy's holes can bond the anions around it in many ways. So further starting structures brought those anions together, or moved one towards the empty site. The most promising new structures, if any, were also relaxed in r²SCAN, and count where it finds them clearly lower. A still lower one isn't ruled out. At a charge of −6 the correction for the cell's size is 3.9 eV. It takes the charge as a point, and hasn't been tested here at so high a charge, so what rests on that state is less sure than usual."]}, "run_times": {"this_property": ["Our DFT code, r²SCAN single point (36 atoms, 25 k-points): 23 s on 4 vCPUs (AMD EPYC).", "Our DFT code, HSE06 single point with band energies (36 atoms, 25 k-points, bands at 3 k-points): 5.9 min on 16 vCPUs (AMD EPYC).", "Our DFT code, r²SCAN single point with band energies (36 atoms, 49 k-points, bands at 4 k-points): 15 s on 16 vCPUs (AMD EPYC).", "Our DFT code, r²SCAN DFPT Γ-point phonons, permittivity and Born charges with their ground state (36 atoms, 25 k-points, further k-points of its own for the field's response): 2.3 min on 16 vCPUs (AMD EPYC).", "pydefect, finite-size charge corrections, 66 runs: 2 to 7 s each on 4 vCPUs, summing to 3.3 min.", "Its runs, timed or not, include those on the perfect crystal, and any on an element, but not those behind its hull of competing phases."]}}